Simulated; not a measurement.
{"formula": "Ti3NbAl3", "space_group": "P6_3/m", "property": "relaxed structure and formation energy", "method": {"name": "r²SCAN", "program": "dft", "known_error": "On alloys and other crystals with few anions or none in our tests, it missed measured formation enthalpies by 0.05 eV per atom and volumes by 1.5% on average. Its competing phases and elements may have used any of our builds. Put on one zero, their energies agreed within 0.13 meV per atom in nine of ten, but about one magnetic run in fifty ended in another state."}, "notes": ["A learned potential took the relaxation's first steps, and DFT finished it. No distortion of lower symmetry was looked for, except any that an order of spins or orbitals brings, so the crystal may be unstable against one.", "The hull is built from a list of measured and predicted phases of these elements, in the same method. Most of those were relaxed by a learned potential and then loosely by DFT, which in a few left the potential's cell as it was.", "In our tests the cohesive energies of 22 transition metals missed by 0.4 eV per atom on average, and a compound carries its elements' errors in proportion.", "The states at the Fermi level are averaged over about 0.1 eV.", "The formation energy is relative to ω-Ti (lower in r²SCAN than its usual form), bcc Nb and fcc Al.", "Our list of phases has no other structure of this formula, so none was compared."], "structure": {"cell": {"a": 7.599, "c": 4.571}, "sites": [["Ti", "6h", 0.0229, 0.2348, 0.25], ["Nb", "2c", "1/3", "2/3", 0.25], ["Al", "6h", 0.4684, 0.3824, 0.25]], "relaxed_in": "r²SCAN", "before_relaxation": {"source": "a calculated one from the Alexandria database", "space_group": "P6_3/m", "cell": {"a": 7.623, "c": 4.578}, "sites": [["Ti", "6h", 0.0232, 0.2341, 0.25], ["Nb", "2c", "1/3", "2/3", 0.25], ["Al", "6h", 0.4673, 0.382, 0.25]]}}, "values": {"formation_energy_eV_per_atom": -0.344, "energy_above_hull_meV_per_atom": 71, "cohesive_energy_eV_per_atom": 4.81, "band_gap_eV": 0.0, "states_at_fermi_level_per_eV_per_atom": 0.43, "unenhanced_sommerfeld_coefficient_mJ_per_K2_per_mol_of_atoms": 1.01, "density_g_per_cm3": 4.61, "volume_Å3_per_atom": 16.32, "magnetic_order": "none", "dimensions_of_bonding": 3, "is_polar": false, "nearest_neighbours_Å": {"Ti–Al": 2.7, "Nb–Al": 2.82}, "neighbours": {"Ti": "5 Al at 2.70 to 2.99 Å, 6 Ti (4 at 2.85 and 2 at 2.95 Å) and 1 Nb at 2.93 Å [anticuboctahedron]", "Nb": "9 Al (3 at 2.82 and 6 at 2.86 Å) and 3 Ti at 2.93 Å [anticuboctahedron]", "Al": "5 Ti at 2.70 to 2.99 Å, 4 Al (2 at 2.79 and 2 at 2.99 Å) and 3 Nb (1 at 2.82 and 2 at 2.86 Å) [anticuboctahedron]"}, "lowest_mixture_of_other_formulas": [{"formula": "TiAl", "space_group": "P4/mmm", "share_of_atoms": 0.571, "formation_energy_eV_per_atom": -0.444, "structure_is_from": "the Materials Project"}, {"formula": "TiNbAl", "space_group": "P6_3/mmc", "share_of_atoms": 0.429, "formation_energy_eV_per_atom": -0.377, "structure_is_by_analogy": true}], "energy_above_that_mixture_meV_per_atom": 71}, "notes_on_the_results": {"notes": ["No lower state came from starting with parallel or opposed spins."]}, "run_times": {"relaxation_and_ground_state": ["The learned potential PET-MAD, first guess at the structure, which DFT may not use (14 atoms): 8 s on 4 vCPUs (AMD EPYC).", "r²SCAN single point, 7 runs (14 atoms): from 8 s (200 k-points, light settings) to 20 s (200 k-points, spin-polarised, light settings) on 4 vCPUs (AMD EPYC), summing to 83 s.", "r²SCAN single point, 6 runs: from 6 s (14 atoms, 539 k-points) to 32 s (28 atoms, 144 k-points, spin-polarised, light settings) on 16 vCPUs, summing to 1.9 min.", "r²SCAN relaxation (14 atoms, 200 k-points, 6 steps): 8 s on 16 vCPUs (Intel Xeon).", "r²SCAN single point with band energies (14 atoms, 243 k-points, bands at 138 k-points): 11 s on 16 vCPUs (AMD EPYC).", "Together these used 42 vCPU-minutes."]}}